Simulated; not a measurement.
{"formula": "HfTeS4", "space_group": "C2/m", "property": "refractive index and optical absorption", "method": {"name": "r²SCAN+rVV10 by independent particles, moved to HSE06's gap, without excitons, local fields, phonons or spin–orbit coupling", "program": "dft", "known_error": "In our tests on 54 crystals with direct gaps over 1.2 eV, it missed the refractive index measured below the gap by 3% on average, while Abbe numbers were about a quarter too high, and absorption near the edge was often only half the measured."}, "notes": ["Local fields would lower the index and the absorption most for light polarised perpendicular to its layers. In our tests on four layered semiconductors, that index less the one within the layers was 0.2 to 0.6 too high, so a large birefringence may be half the real one, and a small one many times too small or of the wrong sign. If p, d or f levels of Te form a band edge, spin–orbit coupling mixes them, which can shrink the spread between polarisations.", "The onsets share the error of HSE06's gap. In our tests on 150 semiconductors to which it gave 1 to 4 eV, HSE06 missed the measured gap by 0.3 eV on average, and was up to about 1 eV too narrow in ionic ones.", "Coordinates of k are in the reciprocal axes of the conventional cell.", "The remaining notes are on the crystal's structure and ground state.", "Without spin–orbit coupling, a narrow gap in r²SCAN+rVV10 of a compound of Sb, Te, Hg or Tl can be too wide as well as too narrow."], "caution": "Some of these results are doubtful; see the notes after them.", "structure": {"cell": {"a": 13.364, "b": 3.699, "c": 6.54, "beta": 118.66}, "sites": [["Hf", "2a", 0, 0, 0], ["Te", "2d", 0, 0.5, 0.5], ["S", "4i", 0.1262, 0, 0.8047], ["S", "4i", 0.3786, 0, 0.7204]], "relaxed_in": "r²SCAN+rVV10", "starting_structure": "a calculated one from the Alexandria database"}, "values": {"refractive_index_at_long_wavelengths": 3.36, "electronic_permittivity": 11.5, "refractive_index_at_589_nm": 4.53, "refractive_index_at_589_nm_by_polarisation": {"nearly perpendicular to the bc plane": 3.22, "along b": 4.86, "at 4° from c": 5.52}, "birefringence_at_long_wavelengths": 0.895, "birefringence_at_589_nm": 2.3, "abbe_number": null, "onset_of_direct_absorption_at_1_per_μm_eV": 1.67, "onset_above_band_gap_eV": 0.26, "onset_of_direct_absorption_at_10_per_μm_eV": 2.05, "direct_absorption_at_589_nm_per_μm": 14, "efficiency_of_an_ideal_solar_cell_0.5_μm_thick_by_direct_absorption_percent": 25.1}, "ground_state": {"method": "r²SCAN+rVV10", "program": "dft", "energy_above_hull_meV_per_atom": 72, "magnetic_order": "none"}, "notes_on_the_results": {"notes": ["Every transition is moved up by 0.33 eV, which makes the least direct gap 1.48 eV, as in HSE06. The band gap in HSE06 is 1.42 eV, and without phonons nothing is absorbed between the two.", "The transition across r²SCAN+rVV10's least direct gap, at the zone-boundary point k = (0, 0, 0.5), is allowed: its Kane energy 2|p|²/m is 2.02 eV, as a mean over polarisations.", "Some polarisation reaches 1 per μm at 1.51 eV, and at 2.15 eV all of them do, a spread of 0.65 eV. The first polarisation lies at 15° from c and the last nearly perpendicular to the bc plane, 78° apart.", "Up to 8 eV, the mean ε₂, smoothed by 0.1 eV, has peaks of 15 at 2.6 eV and 15 at 3.9 eV.", "Light of 589 nm lies above the direct gap, so the index there is the real part of a complex one, which we haven't tested and which can change fast with the wavelength. The mean index rises by 0.0652 from 656 to 486 nm, for an Abbe number of 54.2, which doesn't count, since the crystal absorbs at or near those wavelengths.", "The mean indices, the absorption, its onsets and the efficiency are from n and k averaged over the three principal polarisations, whose permittivities are the eigenvalues of the complex tensor. The electronic permittivity is the mean of those eigenvalues in the static limit, and so needn't be the mean index squared. At 589 nm the three polarisations have indices of 3.22, 4.86 and 5.52, and coefficients 4πk/λ of 0.87, 6.6 and 34 per μm. The onsets that are given for single polarisations are for linear ones, which needn't be these. Where the polarisations differ much, a real film or powder can be far from their mean, depending on its grains' size and orientation.", "Sunlight (AM1.5G) offers 32.2 mA/cm² above the band gap of 1.42 eV, of which a film 500 nm thick on a mirror, with no reflection at its front, absorbs 24.5 by direct transitions. With only the radiative loss of a perfect absorber with that gap, a film's efficiency would be 25.1%.", "Spin–orbit coupling, which is left out, narrows the least direct gap by 0.13 eV, and may move the onsets by as much."]}, "run_times": {"this_property": ["HSE06 single point with band energies (6 atoms, 108 k-points, bands at 4 k-points): 19 s on 16 vCPUs (AMD EPYC).", "r²SCAN+rVV10 single point with independent-particle optics (6 atoms, 135 k-points, 65 bands, k·p interpolation between the k-points): 37 s on 4 vCPUs (AMD EPYC).", "r²SCAN+rVV10 single point with independent-particle optics (6 atoms, 135 k-points, 1 k-point for the optics, 15 empty bands): 13 s on 4 vCPUs (AMD EPYC).", "Together these used 8.4 vCPU-minutes."]}}